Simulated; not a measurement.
{"material": "amorphous Ti₄₆Ta₃₂Nb₂₂ oxide", "family": "optical oxide films and glasses", "design": {"base": "Ti", "second": "Ta", "second_percent": 32, "third": "Nb", "third_percent": 22, "fourth": null, "fourth_percent": 0}, "nominal_atomic_percent": {"Nb": 6.73, "O": 69.42, "Ta": 9.79, "Ti": 14.07}, "method": "One cell of this glass, which learned potentials quenched from the melt and DFT then relaxed. One cell's values scatter about the glass's. Springs kept the hot anions from pairing. So fast a quench leaves more disorder than a real glass has, and the composition may really crystallise or unmix. VASP then calculated the cells in r²SCAN+rVV10 at one k-point, without spin. A cell counts as relaxed if no force is over 0.15 eV/Å. A learned potential proposes how the ions follow a strain or a field, and directions in which it slides are pinned. That can leave one cell's modulus a fifth too high. The moduli are Voigt's averages, an upper bound. Neighbours are counted within 1.32 times the cation's usual distance to its three nearest anions, and their means are over the cations. The mean bond length averages each kind of bond's median. The formation energy is from the elements' crystals and molecules, whose runs had their own cutoff and k-meshes, with no correction. The electrons' responses are plain r²SCAN's. The spectrum is of independent electrons on a finer mesh, with the empty bands raised by HSE06's shift. Tauc's line is fitted where α is 30,000 to 200,000 per cm, and no gap is given where it ends well below the cells' lowest transitions. The index is at 633 nm, from ε∞ in a finite field, with that spectrum's dispersion.", "check_against_measurements": {"summary": "Against measurements on dense films and bulk glasses of oxides and oxynitrides, this method's mean error, and its root-mean-square error in a change, were: density 1% low and 5% (45 cases); Young's modulus 18% low and 21% (29 cases); index 1% high and 3% (34 cases); dielectric constant κ 3% low and 37% (76 cases); Tauc gap 13% low and 23% (31 cases, and 1 with no value). Over amorphous materials of all sorts, they were 1% high and 2% for 50 bond lengths, and 1% high and 13% for 53 coordination numbers. No formation energy or thermal conductivity was compared.", "properties": {"density": {"bar": "met", "least_change_taken_as_resolved": "12%"}, "Young's modulus": {"bar": "missed, with an error in a change of 21% (23% among films), against a bar of 11% and 64% for predicting no change", "least_change_taken_as_resolved": "26%"}, "refractive index": {"bar": "missed, with an error in a change of 4.1% among films, against a bar of 3.5% and 19% for predicting no change", "least_change_taken_as_resolved": "7%"}, "dielectric constant κ": {"bar": "missed, with an error in a change of 37% (45% among films), against a bar of 15% and 90% for predicting no change", "least_change_taken_as_resolved": "57%"}, "Tauc gap": {"bar": "missed, with an error in a change of 23%, against a bar of 9% and 39% for predicting no change", "least_change_taken_as_resolved": "26%"}, "mean bond length": {"bar": "missed, with an error in a change of 2.7% among films, against a bar of 2% and 22% for predicting no change", "least_change_taken_as_resolved": "4%"}, "mean coordination number": {"bar": "missed, with an error in a change of 13% (15% among films), against a bar of 10% and 69% for predicting no change", "least_change_taken_as_resolved": "17%"}}}, "atoms_in_the_cell": {"Nb": 7, "O": 71, "Ta": 11, "Ti": 13}, "density_g_per_cm3": 5.352, "youngs_modulus_gpa": 86.17, "mean_coordination": 5.452, "mean_bond_length_angstrom": 1.937, "formation_energy_ev_per_atom": -3.063, "bulk_modulus_gpa": 69.006, "shear_modulus_gpa": 33.351, "failures": [], "structure_from_the_learned_potential": {"cubic_cell_side_angstrom": 11.155, "positions_angstrom": {"Nb": [[4.196, 3.644, 5.763], [4.861, 8.346, 10.044], [0.695, 10.756, 2.061], [8.352, 9.294, 6.034], [0.638, 1.309, 7.945], [7.039, 3.039, 4.67], [4.451, 5.642, 8.443]], "O": [[6.024, 9.838, 9.761], [5.362, 3.683, 3.933], [10.093, 6.337, 10.174], [0.098, 9.257, 3.146], [8.753, 10.714, 4.846], [1.832, 9.83, 5.776], [8.907, 8.649, 9.197], [0.954, 3.101, 7.904], [6.531, 9.413, 5.047], [4.78, 7.716, 8.066], [10.096, 5.666, 3.279], [10.436, 0.534, 3.078], [8.113, 7.303, 6.089], [4.558, 4.675, 1.331], [3.853, 8.376, 0.451], [7.439, 3.827, 2.608], [5.993, 2.696, 6.157], [0.749, 4.415, 10.26], [10.248, 8.754, 5.803], [10.79, 4.509, 5.688], [1.171, 6.869, 5.119], [2.495, 8.532, 3.661], [2.629, 6.112, 8.655], [7.776, 6.938, 2.669], [10.75, 1.958, 10.504], [5.536, 9.321, 2.313], [1.85, 5.842, 3.006], [8.596, 1.449, 1.466], [7.844, 10.143, 2.557], [6.852, 0.995, 8.567], [0.582, 8.23, 9.732], [10.969, 10.4, 0.474], [6.672, 1.142, 3.629], [3.947, 2.196, 2.356], [1.042, 3.512, 3.809], [8.771, 10.733, 7.277], [9.868, 2.08, 7.573], [4.246, 10.406, 6.922], [7.713, 4.675, 5.23], [1.094, 1.579, 1.561], [8.716, 10.958, 10.204], [4.534, 1.333, 9.392], [1.82, 0.531, 3.78], [6.891, 9.216, 7.416], [0.092, 0.656, 6.117], [1.854, 0.798, 9.42], [3.4, 5.128, 5.031], [4.333, 7.747, 5.415], [9.03, 8.381, 0.611], [3.69, 3.95, 7.495], [6.599, 7.895, 0.077], [4.31, 10.789, 4.261], [2.437, 0.887, 7.064], [3.195, 2.225, 4.981], [2.439, 10.176, 1.693], [5.649, 5.481, 6.825], [8.798, 4.565, 7.648], [7.379, 6.459, 8.747], [7.998, 2.715, 10.1], [4.022, 6.932, 2.592], [5.858, 2.358, 0.441], [10.077, 4.008, 1.309], [5.554, 4.096, 9.193], [1.995, 6.347, 0.18], [2.045, 3.815, 1.428], [8.79, 2.075, 4.709], [0.134, 5.756, 7.997], [8.03, 5.599, 0.42], [10.952, 10.722, 8.685], [3.429, 9.577, 9.418], [4.813, 6.371, 10.126]], "Ta": [[6.117, 2.451, 9.757], [8.627, 5.162, 2.117], [0.405, 3.278, 0.484], [0.945, 6.308, 9.626], [2.209, 2.298, 3.027], [7.561, 5.735, 6.901], [8.399, 6.993, 10.229], [0.708, 8.687, 4.837], [3.41, 0.102, 8.639], [7.489, 8.479, 1.665], [10.42, 9.57, 9.964]], "Ti": [[9.017, 1.489, 10.889], [9.521, 0.973, 6.142], [3.695, 8.854, 2.18], [2.885, 5.59, 1.507], [5.158, 8.859, 6.565], [3.165, 6.858, 4.243], [8.694, 0.679, 3.132], [10.608, 4.191, 7.402], [2.872, 0.145, 5.32], [0.419, 5.231, 4.201], [6.011, 10.563, 3.697], [5.373, 3.297, 1.979], [7.448, 10.514, 8.801]]}}, "structure_relaxed_by_dft": {"cubic_cell_side_angstrom": 11.092, "positions_angstrom": {"Nb": [[4.177, 3.629, 5.767], [4.774, 8.309, 9.998], [0.682, 10.691, 2.096], [8.307, 9.249, 6.01], [0.618, 1.296, 7.963], [7.0, 3.016, 4.65], [4.423, 5.623, 8.392]], "O": [[5.904, 9.834, 9.689], [5.324, 3.672, 3.932], [9.98, 6.257, 10.015], [0.071, 9.195, 3.159], [8.685, 10.671, 4.82], [1.839, 9.761, 5.775], [8.782, 8.596, 9.104], [0.952, 3.083, 7.89], [6.492, 9.338, 4.999], [4.761, 7.663, 8.004], [10.063, 5.671, 3.278], [10.409, 0.583, 3.101], [8.035, 7.271, 6.054], [4.573, 4.648, 1.326], [3.833, 8.383, 0.493], [7.399, 3.792, 2.586], [5.995, 2.683, 6.164], [0.748, 4.389, 10.19], [10.191, 8.711, 5.812], [10.702, 4.41, 5.645], [1.161, 6.794, 5.135], [2.448, 8.449, 3.641], [2.605, 6.111, 8.583], [7.761, 6.938, 2.66], [10.715, 1.934, 10.408], [5.577, 9.264, 2.251], [1.839, 5.824, 2.958], [8.58, 1.486, 1.442], [7.865, 10.119, 2.508], [6.852, 1.008, 8.513], [0.532, 8.169, 9.715], [10.883, 10.343, 0.517], [6.632, 1.15, 3.597], [3.982, 2.142, 2.335], [1.078, 3.488, 3.806], [8.732, 10.665, 7.259], [9.782, 2.048, 7.595], [4.256, 10.386, 6.856], [7.695, 4.681, 5.127], [1.109, 1.559, 1.546], [8.609, 10.875, 10.204], [4.52, 1.364, 9.341], [1.814, 0.516, 3.773], [6.829, 9.176, 7.369], [0.089, 0.652, 6.12], [1.866, 0.802, 9.411], [3.3, 5.055, 5.006], [4.313, 7.687, 5.362], [9.03, 8.338, 0.538], [3.635, 3.915, 7.488], [6.583, 7.875, 0.022], [4.262, 10.603, 4.153], [2.416, 0.872, 7.058], [3.232, 2.16, 4.954], [2.443, 10.146, 1.714], [5.562, 5.398, 6.713], [8.721, 4.53, 7.597], [7.219, 6.392, 8.657], [7.998, 2.775, 10.024], [4.037, 6.907, 2.583], [5.884, 2.315, 0.438], [10.039, 3.995, 1.311], [5.542, 4.11, 9.135], [1.982, 6.324, 0.164], [2.075, 3.783, 1.411], [8.756, 2.083, 4.677], [0.155, 5.738, 7.881], [7.978, 5.591, 0.436], [10.859, 10.664, 8.717], [3.327, 9.462, 9.311], [4.725, 6.35, 10.103]], "Ta": [[6.117, 2.457, 9.686], [8.588, 5.148, 2.128], [0.421, 3.241, 0.488], [0.912, 6.264, 9.555], [2.243, 2.284, 3.004], [7.483, 5.677, 6.808], [8.283, 6.93, 10.108], [0.711, 8.616, 4.843], [3.41, 0.099, 8.6], [7.484, 8.46, 1.625], [10.294, 9.487, 9.973]], "Ti": [[8.971, 1.499, 10.793], [9.458, 0.985, 6.132], [3.688, 8.863, 2.233], [2.899, 5.582, 1.482], [5.132, 8.811, 6.513], [3.163, 6.786, 4.214], [8.666, 0.713, 3.105], [10.541, 4.162, 7.37], [2.872, 0.137, 5.297], [0.439, 5.192, 4.2], [5.997, 10.491, 3.648], [5.391, 3.27, 1.961], [7.384, 10.439, 8.769]]}}, "run_times": ["melt and quench on the learned potential PET-MAD-S 1.6 (with VASP's single points, to correct its pressure), 6 runs (98 to 102 atoms): 8,139 to 9,187 s each on 4 vCPUs (AMD EPYC).", "r²SCAN+rVV10 relaxation in VASP, 6 runs (98 to 102 atoms): 542 to 2,193 s each on 16 vCPUs (AMD EPYC).", "r²SCAN response to a field in VASP, 4 runs (98 atoms): 1,245 to 1,957 s each on 16 vCPUs (AMD EPYC, Intel Xeon).", "r²SCAN+rVV10 force constants in VASP, 4 runs (98 atoms): 517 to 1,216 s each on 16 vCPUs (AMD EPYC, Intel Xeon).", "r²SCAN+rVV10 elastic constants in VASP, 6 runs (98 to 102 atoms): 1,155 to 1,770 s each on 16 vCPUs (AMD EPYC).", "HSE06 levels in VASP, 4 runs (98 atoms): 267 to 743 s each on 16 vCPUs (AMD EPYC).", "r²SCAN optical spectrum in VASP, 4 runs (98 atoms): 898 to 1,152 s each on 16 vCPUs (AMD EPYC)."]}